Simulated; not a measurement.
{"material": "amorphous Si₆₆Al₃₄ oxynitride with 64% N", "family": "silicate glasses and oxynitrides", "design": {"base": "Si", "second": "Al", "second_percent": 34, "third": null, "third_percent": 0, "fourth": null, "fourth_percent": 0, "nitrogen": 64}, "nominal_atomic_percent": {"Al": 14.25, "N": 37.18, "O": 20.91, "Si": 27.66}, "method": "One cell of this glass, which learned potentials quenched from the melt and DFT then relaxed. One cell's values scatter about the glass's. Springs kept the hot anions from pairing. So fast a quench leaves more disorder than a real glass has, and the composition may really crystallise or unmix. VASP then calculated the cells in r²SCAN+rVV10 at one k-point, without spin. A cell counts as relaxed if no force is over 0.15 eV/Å. A learned potential proposes how the ions follow a strain or a field, and directions in which it slides are pinned. That can leave one cell's modulus a fifth too high. The moduli are Voigt's averages, an upper bound. Neighbours are counted within 1.32 times the cation's usual distance to its three nearest anions, and their means are over the cations. The mean bond length averages each kind of bond's median. The formation energy is from the elements' crystals and molecules, whose runs had their own cutoff and k-meshes, with no correction. The electrons' responses are plain r²SCAN's. The spectrum is of independent electrons on a finer mesh, with the empty bands raised by HSE06's shift. Tauc's line is fitted where α is 30,000 to 200,000 per cm, and no gap is given where it ends well below the cells' lowest transitions. The index is at 633 nm, from ε∞ in a finite field, with that spectrum's dispersion.", "check_against_measurements": {"summary": "Against measurements on dense films and bulk glasses of oxides and oxynitrides, this method's mean error, and its root-mean-square error in a change, were: density 1% low and 5% (45 cases); Young's modulus 18% low and 21% (29 cases); index 1% high and 3% (34 cases); dielectric constant κ 3% low and 37% (76 cases); Tauc gap 13% low and 23% (31 cases, and 1 with no value). Over amorphous materials of all sorts, they were 1% high and 2% for 50 bond lengths, and 1% high and 13% for 53 coordination numbers. No formation energy or thermal conductivity was compared.", "properties": {"density": {"bar": "met", "least_change_taken_as_resolved": "12%"}, "Young's modulus": {"bar": "missed, with an error in a change of 21% (23% among films), against a bar of 11% and 64% for predicting no change", "least_change_taken_as_resolved": "26%"}, "refractive index": {"bar": "missed, with an error in a change of 4.1% among films, against a bar of 3.5% and 19% for predicting no change", "least_change_taken_as_resolved": "7%"}, "dielectric constant κ": {"bar": "missed, with an error in a change of 37% (45% among films), against a bar of 15% and 90% for predicting no change", "least_change_taken_as_resolved": "45%"}, "Tauc gap": {"bar": "missed, with an error in a change of 23%, against a bar of 9% and 39% for predicting no change", "least_change_taken_as_resolved": "26%"}, "mean bond length": {"bar": "missed, with an error in a change of 2.7% among films, against a bar of 2% and 22% for predicting no change", "least_change_taken_as_resolved": "4%"}, "mean coordination number": {"bar": "missed, with an error in a change of 13% (15% among films), against a bar of 10% and 69% for predicting no change", "least_change_taken_as_resolved": "17%"}}}, "atoms_in_the_cell": {"Al": 14, "N": 36, "O": 21, "Si": 27}, "density_g_per_cm3": 2.962, "youngs_modulus_gpa": 190.704, "mean_coordination": 4.024, "mean_bond_length_angstrom": 1.761, "formation_energy_ev_per_atom": -1.772, "static_dielectric_constant": 8.647, "refractive_index": 1.891, "tauc_gap_ev": 4.871, "bulk_modulus_gpa": 140.002, "shear_modulus_gpa": 74.905, "electronic_dielectric_constant": 3.487, "hse06_gap_between_levels_at_gamma_ev": 4.017, "failures": [], "structure_from_the_learned_potential": {"cubic_cell_side_angstrom": 10.351, "positions_angstrom": {"Al": [[3.3, 8.117, 2.255], [2.568, 4.626, 8.255], [10.303, 9.889, 7.265], [10.004, 3.296, 5.07], [1.744, 5.476, 1.057], [5.595, 9.677, 0.439], [6.782, 0.878, 8.464], [4.075, 6.642, 6.155], [4.639, 9.321, 7.561], [2.146, 1.088, 4.337], [8.633, 6.688, 1.715], [2.777, 8.442, 10.209], [9.23, 9.835, 10.246], [9.496, 4.93, 7.13]], "N": [[1.193, 0.77, 7.767], [5.797, 1.142, 10.196], [3.989, 0.551, 4.503], [8.099, 3.193, 4.891], [7.59, 4.932, 6.814], [4.069, 0.758, 7.868], [1.728, 1.569, 2.459], [2.306, 6.129, 7.164], [5.381, 6.716, 7.524], [4.064, 2.963, 3.431], [7.876, 7.72, 6.536], [10.066, 3.13, 7.596], [2.48, 4.453, 2.335], [3.353, 5.354, 4.951], [10.288, 5.923, 1.088], [7.462, 2.326, 7.64], [5.359, 2.734, 6.012], [1.112, 9.942, 4.698], [3.765, 8.589, 5.902], [7.784, 2.465, 1.809], [2.671, 3.102, 7.354], [7.696, 5.168, 1.408], [6.537, 9.402, 4.583], [2.282, 10.278, 10.224], [4.605, 8.106, 3.438], [9.43, 1.397, 3.616], [0.204, 5.01, 5.571], [8.3, 1.058, 9.687], [9.911, 6.45, 8.311], [0.924, 8.433, 6.821], [10.253, 0.411, 1.132], [5.167, 5.507, 2.695], [7.119, 9.98, 1.539], [7.251, 7.438, 2.732], [1.11, 2.248, 5.311], [9.195, 9.198, 8.513]], "O": [[10.11, 3.339, 1.774], [9.004, 9.16, 3.503], [8.969, 10.156, 5.885], [2.037, 4.888, 9.802], [5.484, 6.253, 0.044], [8.77, 3.67, 9.823], [7.565, 6.97, 9.089], [3.449, 2.382, 0.642], [1.656, 7.217, 4.62], [5.599, 3.722, 0.705], [3.158, 8.855, 8.478], [2.663, 7.012, 1.068], [1.972, 9.228, 2.281], [4.783, 3.234, 8.706], [4.208, 8.856, 0.914], [9.215, 8.052, 0.488], [5.702, 8.742, 9.23], [1.245, 7.649, 9.484], [6.444, 9.986, 7.149], [6.387, 1.542, 3.768], [5.886, 6.468, 5.092]], "Si": [[8.631, 7.697, 8.081], [3.789, 4.696, 3.442], [5.802, 6.889, 3.457], [4.844, 2.607, 10.213], [2.908, 2.828, 2.131], [1.188, 2.318, 7.006], [4.715, 9.345, 4.588], [7.422, 9.095, 3.039], [6.004, 5.184, 1.219], [6.775, 6.363, 6.489], [4.967, 1.962, 4.459], [7.844, 2.197, 3.555], [7.065, 3.325, 6.305], [2.57, 0.185, 8.596], [8.807, 2.517, 8.669], [5.951, 7.086, 9.094], [1.574, 0.124, 1.35], [1.875, 8.609, 5.446], [4.225, 2.405, 7.354], [7.459, 9.309, 6.01], [1.722, 5.725, 5.419], [9.837, 10.246, 4.377], [10.308, 1.754, 2.162], [1.145, 7.183, 7.858], [8.658, 3.824, 1.085], [7.32, 1.202, 0.799], [10.217, 6.902, 10.106]]}}, "structure_relaxed_by_dft": {"cubic_cell_side_angstrom": 10.347, "positions_angstrom": {"Al": [[3.309, 8.11, 2.244], [2.548, 4.622, 8.245], [10.288, 9.888, 7.259], [10.009, 3.312, 5.028], [1.746, 5.478, 1.056], [5.6, 9.669, 0.423], [6.798, 0.884, 8.462], [4.083, 6.636, 6.145], [4.635, 9.321, 7.567], [2.139, 1.093, 4.342], [8.637, 6.689, 1.736], [2.774, 8.451, 10.209], [9.228, 9.83, 10.238], [9.499, 4.924, 7.125]], "N": [[1.192, 0.766, 7.739], [5.801, 1.139, 10.182], [3.982, 0.553, 4.496], [8.109, 3.183, 4.886], [7.601, 4.926, 6.798], [4.06, 0.759, 7.863], [1.731, 1.566, 2.458], [2.298, 6.131, 7.16], [5.373, 6.671, 7.53], [4.07, 2.962, 3.426], [7.864, 7.713, 6.53], [10.085, 3.146, 7.627], [2.481, 4.45, 2.332], [3.347, 5.344, 4.954], [10.288, 5.928, 1.097], [7.485, 2.318, 7.625], [5.363, 2.725, 6.009], [1.114, 9.932, 4.689], [3.762, 8.586, 5.907], [7.793, 2.458, 1.813], [2.67, 3.099, 7.355], [7.699, 5.168, 1.433], [6.527, 9.4, 4.588], [2.273, 10.283, 10.212], [4.597, 8.101, 3.445], [9.428, 1.388, 3.611], [0.196, 5.016, 5.559], [8.31, 1.07, 9.687], [9.907, 6.453, 8.316], [0.917, 8.434, 6.822], [10.248, 0.406, 1.128], [5.168, 5.499, 2.705], [7.107, 9.977, 1.539], [7.243, 7.434, 2.741], [1.103, 2.261, 5.302], [9.164, 9.207, 8.501]], "O": [[10.108, 3.335, 1.769], [8.992, 9.152, 3.503], [8.963, 10.146, 5.878], [2.026, 4.895, 9.793], [5.49, 6.253, 0.063], [8.748, 3.683, 9.824], [7.553, 6.957, 9.073], [3.457, 2.382, 0.644], [1.65, 7.215, 4.62], [5.615, 3.715, 0.706], [3.155, 8.849, 8.477], [2.684, 7.001, 1.054], [1.975, 9.217, 2.261], [4.793, 3.229, 8.7], [4.208, 8.873, 0.912], [9.196, 8.054, 0.483], [5.682, 8.725, 9.211], [1.24, 7.659, 9.492], [6.44, 9.984, 7.155], [6.388, 1.534, 3.765], [5.867, 6.475, 5.104]], "Si": [[8.621, 7.695, 8.076], [3.786, 4.691, 3.445], [5.795, 6.886, 3.461], [4.855, 2.603, 10.206], [2.91, 2.827, 2.13], [1.184, 2.323, 6.997], [4.707, 9.343, 4.591], [7.407, 9.091, 3.038], [6.011, 5.177, 1.232], [6.769, 6.348, 6.495], [4.966, 1.96, 4.457], [7.847, 2.189, 3.553], [7.074, 3.317, 6.297], [2.563, 0.194, 8.589], [8.814, 2.53, 8.673], [5.938, 7.066, 9.09], [1.572, 0.124, 1.342], [1.874, 8.606, 5.451], [4.222, 2.406, 7.35], [7.451, 9.305, 6.009], [1.721, 5.727, 5.42], [9.835, 10.234, 4.37], [10.302, 1.748, 2.154], [1.149, 7.192, 7.862], [8.652, 3.828, 1.09], [7.319, 1.202, 0.798], [10.207, 6.899, 10.109]]}}, "run_times": ["melt and quench on the learned potential PET-MAD-S 1.6 (with VASP's single points, to correct its pressure), 6 runs (98 to 100 atoms): 5,438 to 6,387 s each on 4 vCPUs (AMD EPYC).", "r²SCAN+rVV10 relaxation in VASP, 6 runs (98 to 100 atoms): 139 to 408 s each on 16 vCPUs (AMD EPYC, Intel Xeon).", "r²SCAN response to a field in VASP, 4 runs (98 to 100 atoms): 395 to 969 s each on 16 vCPUs (AMD EPYC, Intel Xeon).", "r²SCAN+rVV10 force constants in VASP, 4 runs (98 to 100 atoms): 364 to 588 s each on 16 vCPUs (AMD EPYC, Intel Xeon).", "r²SCAN+rVV10 elastic constants in VASP, 6 runs (98 to 100 atoms): 412 to 1,019 s each on 16 vCPUs (AMD EPYC, Intel Xeon).", "HSE06 levels in VASP, 4 runs (98 to 100 atoms): 69 to 143 s each on 16 vCPUs (AMD EPYC, Intel Xeon).", "r²SCAN optical spectrum in VASP, 4 runs (98 to 100 atoms): 254 to 533 s each on 16 vCPUs (AMD EPYC, Intel Xeon)."]}